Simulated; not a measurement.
{"formula": "CrMo2S4", "space_group": "C2/c", "property": "magnetic ground state among collinear orders", "method": {"name": "r²SCAN", "program": "dft", "known_error": "On metals of V to Ni other than oxides and halides in our tests, it told rightly whether a magnet has a net moment or is an antiferromagnet in 82 of 96, made strong magnets' net moments 14% too large on average, and gave moments to 13 of 22 that have no magnetic order. Its competing phases and elements may have used any of our builds. Put on one zero, their energies agreed within 0.13 meV per atom in nine of ten, but about one magnetic run in fifty ended in another state."}, "notes": ["The moments are spins alone, and a site's is that within a sphere whose radius is about 0.4 of its atom's shortest bond.", "A label such as Mo1 counts that element's sites, in the structure's order.", "The polarisation is averaged over about 0.1 eV.", "A measured crystal that otherwise matches it is reported with a distortion to a lower symmetry, which the calculated one lacks.", "Without a U, r²SCAN can turn an insulating sulfide or selenide with moments into a metal, as r²SCAN did GaV₄S₈ in our tests, though most such metals had no gap in HSE06 either.", "r²SCAN can give a metal moments that are too large, or that the real one lacks, and can choose the wrong order."], "caution": "Some of these results are doubtful; see the notes after them.", "values": {"magnetic_order": "ferromagnetic", "kind_of_order_is_decided_in_this_method": true, "net_moment_μB_per_formula_unit": 4.0, "magnetisation_T": 0.4, "site_moments_μB": {"Cr": 3.27, "Mo1": 0.05, "Mo2": 0.21, "S4": -0.03}, "spin_polarisation_at_fermi_level_percent": 100, "whole_band_gap_of_the_insulating_spin_eV": 0.59, "list_of_orders": [{"order": "parallel spins", "energy_meV_per_magnetic_atom": 0}, {"order": "spins opposed in none of the Cr–Cr pairs at 3.30 Å, all at 5.76 Å and none at 6.67 Å", "energy_meV_per_magnetic_atom": 6.8}, {"order": "spins opposed in none of the Cr–Cr pairs at 3.30 Å, none at 5.76 Å and half at 6.67 Å", "energy_meV_per_magnetic_atom": 8.4}, {"order": "spins opposed in none of the Cr–Cr pairs at 3.30 Å, all at 5.76 Å and all at 6.67 Å", "energy_meV_per_magnetic_atom": 9.4}, {"order": "spins opposed in all of the Cr–Cr pairs at 3.30 Å, all at 5.76 Å and none at 6.67 Å", "energy_meV_per_magnetic_atom": 38}]}, "structure": {"cell": {"a": 11.926, "b": 6.577, "c": 13.009, "beta": 113.9}, "sites": [["Cr", "8f", 0.2405, 0.1236, 0.2482], ["Mo", "8f", 0.0891, 0.1501, 0.992], ["Mo", "8f", 0.0977, 0.4006, 0.4936], ["S", "8f", 0.0151, 0.1285, 0.1339], ["S", "8f", 0.0356, 0.3803, 0.646], ["S", "8f", 0.2378, 0.1321, 0.8878], ["S", "8f", 0.2491, 0.3793, 0.3951]], "relaxed_in": "r²SCAN", "starting_structure": "a calculated one from the Open Quantum Materials Database"}, "ground_state": {"method": "r²SCAN", "program": "dft", "energy_above_hull_meV_per_atom": 16}, "notes_on_the_results": {"notes": ["By their coarse meshes of k-points, the list's energies can be several meV off.", "This is the lowest state found from 12 collinear starts. The list's distances and energies, per Cr, are from rougher runs with fewer k-points, on the structure relaxed from parallel spins. With the two compared states relaxed and with the full k-points, the best other state lies 6.0 meV per Cr higher. The list leaves out further states, from +12.6 up.", "It is a half-metal, with its gap in the minority spin."]}}